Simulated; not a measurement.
{"conductor": "IrAl (CsCl type)", "boundary": "Σ83 (735)[11-2] symmetric tilt boundary", "disorientation_deg": 42.7, "series": ["The resistance of grain boundaries in IrAl (CsCl type): symmetric tilt about [11-2]", "The resistance of the Σ83 (735)[11-2] symmetric tilt boundary in cubic conductors"], "method": "Landauer transmission at zero bias between two semi-infinite perfect crystals, from plane-wave PAW DFT in our DFT code, in r²SCAN, PBEsol, LAK (the meta-GGA of Lebeda, Aschebrock and Kümmel) and PBEsol+SOC (with spin–orbit coupling), all on one structure. The junction's potential comes from a slab of 292 atoms, with about 15 Å or more of each crystal, k-points that span 57 Å or more, Fermi–Dirac occupations at 300 K and no search for lower electronic states. Each crystal's potential comes from a bulk run of its own. The plane waves fade out smoothly around 570 eV in r²SCAN, 330 eV in PBEsol, 570 eV in LAK and 330 eV in PBEsol+SOC. The conductance per area, G, is averaged over the electrons' energies at 300 K, with the atoms at rest, and is summed over 1,029 inequivalent k-points in r²SCAN, which the program refined. With G₁ and G₂ the perfect crystals' ballistic conductances, the specific resistance is 1/G − (1/G₁ + 1/G₂)/2, a formula that takes the arriving electrons' directions to be randomised. 1 fΩ m² is 10⁻¹⁵ Ω m². In r²SCAN, PBEsol, LAK and PBEsol+SOC we left out the program's second self-consistent run, at 300 K and on refined k-points.", "structure_found_by": "The clean boundary is flat, ordered and at 0 K. 848 trials on interatomic potentials, ranked by the learned potential PET-MAD, proposed its forms, at the crystal's own composition. r²SCAN relaxed the best in a periodic bicrystal, whose boundaries are about 13 Å apart, and this is the lowest that ended soundly, or the simplest that ties with it. It was then set between two perfect crystals at r²SCAN's lattice, which were held at the offset of that bicrystal's grains, and r²SCAN relaxed the 19 Å between them again, in a slab with about 7 Å or more of each.", "tests": "On 15 ordered grain boundaries in 11 conductors, 25 Å of each crystal in the slab changed the resistance by at most 0.5%. Relaxing a region about 10 Å thicker around each of those boundaries changed its resistance by at most 2%. As a second code, SIESTA with TBtrans repeated 200 of our smaller ordered boundaries in PBEsol, on the same structures and by the same formula. Of those, 95 had a guest, and 183 were drawn at random. It gave no result on 2 more. Our DFT code's whole resistance differed from SIESTA's by a median 1.3%, and by at most 20%.", "lab_check": "We found no usable measurement of the resistance of a boundary or fault in such a compound. On elemental metals' clean boundaries this method missed its lab check, as in earlier studies, since real polycrystals resisted up to several times as much.", "doubts": ["Some of these results are doubtful; see the notes after them."], "results": {"r²SCAN": {"specific_resistance_fOhm_m2": 9.19, "conductance_per_fOhm_m2": 0.08059, "perfect_crystal's_ballistic_conductance_per_fOhm_m2": 0.31, "percent_of_channels_reflected": 74.0, "program's_estimate_of_the_k_sum's_error_in_the_conductance_percent": 0.8}, "PBEsol": {"specific_resistance_fOhm_m2": 8.05, "conductance_per_fOhm_m2": 0.08996, "perfect_crystal's_ballistic_conductance_per_fOhm_m2": 0.327, "percent_of_channels_reflected": 72.5, "program's_estimate_of_the_k_sum's_error_in_the_conductance_percent": 0.7}, "LAK": {"specific_resistance_fOhm_m2": 11.3, "conductance_per_fOhm_m2": 0.06723, "perfect_crystal's_ballistic_conductance_per_fOhm_m2": 0.282, "percent_of_channels_reflected": 76.2, "program's_estimate_of_the_k_sum's_error_in_the_conductance_percent": 0.9}, "PBEsol+SOC": {"specific_resistance_fOhm_m2": 8.87, "conductance_per_fOhm_m2": 0.08248, "perfect_crystal's_ballistic_conductance_per_fOhm_m2": 0.307, "percent_of_channels_reflected": 73.2, "program's_estimate_of_the_k_sum's_error_in_the_conductance_percent": 0.8}}, "range_across_methods_as_percent_of_their_mean": 35.0, "resistivity_that_one_such_boundary_across_a_line_every_10_nm_would_add_uOhm_cm": {"r²SCAN": 91.9, "PBEsol": 80.5, "LAK": 113, "PBEsol+SOC": 88.7}, "copper_calculated_likewise": {"boundary": "Σ5 (210)[001] symmetric tilt boundary", "specific_resistance_fOhm_m2": {"r²SCAN": 0.142, "PBEsol": 0.14, "LAK": 0.146}, "this_boundary's_over_that": {"r²SCAN": 65, "PBEsol": 58, "LAK": 77}}, "the_boundary": {"about": "In r²SCAN, for the clean boundary in the periodic bicrystal. A bond joins unlike atoms within 3.24 Å. An atom is disturbed if its neighbours lie, as a root mean square, over a tenth of the shortest bond from their places in either grain.", "lattice_constants_A": [2.994, 2.994, 2.994], "energy_J_m2": 1.548, "excess_volume_A3_per_A2": 0.44, "repeat's_area_A2": 81.6, "the_boundary's_plane_is": "no mirror or glide plane", "disturbed_atoms_per_nm2": 36.7, "net_bonds_missing_per_nm2": 15.9, "shortest_distances_A": {"bicrystal": {"Al–Al": 2.67, "Al–Ir": 2.35, "Ir–Ir": 2.57}, "bulk": {"Al–Al": 2.99, "Al–Ir": 2.59, "Ir–Ir": 2.99}}}, "its_electrons": {"method": "r²SCAN", "percent_reflected_at_0.15_eV_below_the_Fermi_level_at_it_and_0.15_eV_above": [69, 74, 75], "least_and_most_Bader_charge_e": {"between_the_crystals": {"Al": [2.06, 2.33], "Ir": [-2.74, -1.98]}, "in_the_lower_crystal": {"Ir": -2.33, "Al": 2.33}}}, "structure": {"repeat_in_the_plane_A": [[7.3328, 0.0, 0.0], [-1.2221, 11.1342, 0.0]], "lower_crystal": {"fills_the_heights_below_A": 3.299, "vectors_A": [[-7.3328, 0.0, 0.0], [1.2221, -11.1342, 0.0], [-2.4443, 4.561, 0.3286]], "atoms_A": [["Ir", 5.737, 9.161, 3.874], ["Al", 5.737, 9.966, 6.338]]}, "atoms_between_A": [["Al", 2.074, 2.315, 3.371], ["Ir", 0.851, 4.591, 3.544], ["Al", -0.372, 6.868, 3.693], ["Ir", 5.738, 9.155, 3.869], ["Al", 5.742, 0.31, 4.037], ["Ir", 4.521, 2.586, 4.201], ["Al", 3.302, 4.858, 4.368], ["Ir", 2.08, 7.134, 4.521], ["Al", 0.85, 9.417, 4.678], ["Ir", 0.853, 0.572, 4.853], ["Al", 6.963, 2.853, 5.046], ["Ir", 5.74, 5.131, 5.184], ["Al", 4.52, 7.405, 5.361], ["Ir", 3.29, 9.696, 5.488], ["Al", 3.302, 0.843, 5.68], ["Ir", 2.085, 3.112, 5.829], ["Al", 0.855, 5.377, 6.005], ["Ir", -0.358, 7.659, 6.136], ["Al", 5.734, 9.954, 6.325], ["Ir", 5.734, 1.11, 6.489], ["Al", 4.542, 3.391, 6.7], ["Ir", 3.307, 5.648, 6.829], ["Al", 2.085, 7.923, 6.987], ["Ir", 0.86, 10.221, 7.108], ["Al", 0.835, 1.383, 7.345], ["Ir", -0.363, 3.663, 7.479], ["Al", 5.741, 5.92, 7.713], ["Ir", 4.524, 8.208, 7.76], ["Al", 3.313, 10.488, 7.989], ["Ir", 3.313, 1.644, 8.12], ["Al", 2.098, 3.903, 8.313], ["Ir", 0.865, 6.165, 8.427], ["Al", -0.377, 8.421, 8.548], ["Ir", 5.714, 10.751, 8.727], ["Al", 5.75, 1.931, 9.061], ["Ir", 4.577, 4.155, 9.168], ["Al", 3.332, 6.446, 9.346], ["Ir", 2.152, 8.722, 9.383], ["Al", 0.857, 11.008, 9.513], ["Ir", 0.85, 2.2, 9.723], ["Ir", 5.727, 6.702, 10.115], ["Al", -0.372, 4.415, 10.298], ["Ir", 4.515, 0.138, 10.452], ["Al", 4.519, 8.998, 10.613], ["Al", 3.281, 2.448, 10.686], ["Ir", 2.109, 4.699, 10.699], ["Al", 0.832, 6.934, 10.797], ["Ir", -0.364, 9.273, 10.811], ["Al", 6.9, 0.486, 11.156], ["Ir", 5.67, 2.651, 11.68], ["Ir", 3.219, 7.192, 11.816], ["Al", 4.523, 4.952, 11.815], ["Ir", 1.964, 0.643, 11.833], ["Al", 1.981, 9.512, 11.849], ["Al", -0.851, 9.891, 13.03], ["Al", 1.544, 5.302, 13.032], ["Ir", 0.534, 7.704, 13.065], ["Al", 4.228, 0.78, 13.125], ["Ir", 2.868, 3.033, 13.163], ["Al", 5.292, 7.226, 13.423], ["Al", 0.317, 2.612, 13.402], ["Ir", 3.944, 9.515, 13.531], ["Ir", 6.401, 4.911, 13.812], ["Ir", 1.571, 0.534, 14.391], ["Al", 1.598, 9.414, 14.481], ["Ir", 2.81, 7.064, 14.591], ["Al", 4.019, 4.793, 14.598], ["Ir", 5.294, 2.467, 14.769], ["Al", 6.462, 0.223, 14.958], ["Ir", -0.853, 9.028, 15.294], ["Al", 0.337, 6.693, 15.308], ["Ir", 1.605, 4.474, 15.487], ["Al", 2.866, 2.257, 15.628], ["Ir", 2.851, 11.097, 15.86], ["Al", 4.045, 8.796, 15.972], ["Ir", 5.262, 6.505, 16.15], ["Al", 6.498, 4.208, 16.233], ["Ir", 0.381, 1.968, 16.524], ["Al", 0.377, 10.805, 16.705], ["Ir", 1.604, 8.515, 16.88], ["Al", 2.813, 6.222, 16.94], ["Ir", 4.055, 3.971, 17.142], ["Al", 5.293, 1.714, 17.243], ["Ir", 5.266, 10.535, 17.503], ["Al", -0.851, 8.239, 17.661], ["Ir", 0.374, 5.966, 17.802], ["Al", 1.597, 3.695, 17.93], ["Ir", 2.844, 1.431, 18.138], ["Al", 2.828, 10.279, 18.278], ["Ir", 4.043, 7.983, 18.474], ["Al", 5.265, 5.714, 18.588], ["Ir", 6.48, 3.449, 18.788], ["Al", 0.377, 1.171, 18.92], ["Ir", 0.381, 10.012, 19.142], ["Al", 1.598, 7.719, 19.281], ["Ir", 2.817, 5.446, 19.437], ["Al", 4.05, 3.172, 19.592], ["Ir", 5.27, 0.893, 19.766], ["Al", 5.263, 9.744, 19.93], ["Ir", 6.49, 7.457, 20.105], ["Al", 0.374, 5.174, 20.253], ["Ir", 1.602, 2.904, 20.419], ["Al", 2.827, 0.629, 20.585], ["Ir", 2.822, 9.476, 20.754], ["Al", 4.042, 7.194, 20.918], ["Ir", 5.261, 4.921, 21.075], ["Al", 6.486, 2.641, 21.239], ["Ir", 0.377, 0.362, 21.401], ["Al", 0.374, 9.213, 21.585], ["Ir", 1.597, 6.929, 21.733]], "upper_crystal": {"fills_the_heights_above_A": 21.813, "vectors_A": [[7.3328, 0.0, 0.0], [-1.2221, 11.1342, 0.0], [2.4443, -4.561, 0.3286]], "atoms_A": [["Ir", 0.373, 1.973, 16.474], ["Al", 0.373, 1.168, 18.938]]}}, "notes_on_the_results": {"doubts": ["In r²SCAN, PBEsol, LAK and PBEsol+SOC: a crystal's potential in the slab strays from its bulk's by over 0.15 eV somewhere, so the slab may be too short.", "In the transmission's longer slab r²SCAN leaves a force of 0.18 eV/Å on a relaxed atom."]}, "run_times": ["r²SCAN relaxation between two leads, in our DFT code (196 atoms): 23 s on one H100.", "r²SCAN transmission in our DFT code (292 atoms): 1,494 s on one H100.", "PBEsol transmission in our DFT code (292 atoms): 936 s on one H100.", "LAK transmission in our DFT code (292 atoms): 1,570 s on one H100.", "PBEsol+SOC transmission in our DFT code (292 atoms): 5,493 s on one H100."]}